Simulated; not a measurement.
{"title": "A matched pair for the selective deposition of HfO₂: HfCl₄, with EtSH as the inhibitor, on Cu(111) and on SiO₂", "precursor": "HfCl₄ [hafnium tetrachloride]", "inhibitor": "EtSH [ethanethiol]", "co-reactant": "H₂O [water]", "series": ["Selective deposition: HfCl₄ [hafnium tetrachloride], after each inhibitor, on two surfaces. The first is bare Cu(111), and the second is amorphous SiO₂ with 4.1 OH per nm²"], "method": "Plane-wave PAW DFT, on periodic slabs. Learned potentials quenched any glass and proposed the poses and paths, and r²SCAN+rVV10 refined the lowest, so it gives the structures, bond lengths and charges. The other functionals' energies are single points on those structures, with hybrids only where the slab has a gap. A lower pose or path may exist, and only a few sorts of first reaction were searched. On a layer those were up to three sorts at what is left of the surface, and one attack on the inhibitor.", "known_errors": "Such calculations failed our test of whether they predict a measured selectivity. A kinetic rule, which we fixed beforehand, turned their energies into a call of growth on one surface, on the other, or with no selectivity. It was right for 22 of 50 published cases (44%), where always saying “no selectivity” is right for 25. Of the 25 selective cases it got 6 and had 3 backwards, and it called 9 of the other 25 selective. Where all the functionals agreed it was right for 19 of 38. On 24 further cases it got 11, as does that same guess. This tests the slabs, the energies and that rule together, and says nothing of any one energy's accuracy. The simpler comparisons of rates that are given here weren't tested themselves, and neither they nor the methods' agreement should be read as a forecast of whether or where a film grows. Each surface is one small, ideal patch, which is taken to stay as it is. A rate is that of the most reactive site that was found, however scarce, so a face with few such sites can seem as reactive as one with many. Steps, grain boundaries, dirt, later reactions, the precursor's decomposition in the gas and the growth of nuclei are left out, so a ratio of first steps' rates isn't a film's selectivity. This method's transition states missed our check against measurements: r²SCAN+rVV10 put 18 of 19, mostly of small molecules on silicon and metals, lower against the gas than experiments do, and was off by 0.38 eV on average (76% of their mean size, or 3.7 decades in a rate at 250 °C), and rev-vdW-DF2 by 0.30 eV (59%). A second check judged r²SCAN+rVV10's mean errors by pass marks that we fixed beforehand. Its measurements are mostly of small molecules, and its desorptions mostly of weakly bound ones, near 200 K. The 55 free-energy barriers to desorption from metals were 22% off, mostly too high, which passes, but is no better than guessing one value for all (rev-vdW-DF2 was 30% off, mostly too low, and misses). Without Au and Ag r²SCAN+rVV10's error is 32%, which would miss. The 31 on bare oxides and graphite were 18% off, which passes (rev-vdW-DF2 was 29% off, and misses). The 20 prefactors of desorption were 1.5 decades off, mostly too high, which only just passes, but is no better than guessing one value for all. The 16 free-energy barriers to a first reaction on metals were 26% off, mostly too low, which misses (rev-vdW-DF2 was 26% off, mostly too low, and misses). The 14 free-energy barriers to a layer's decomposition on metals were 51% off, mostly too high, which misses, and is no better than guessing one value for all (rev-vdW-DF2 was 50% off, and misses). The worst was four times too high, in a perfect layer that left its fragments no free site, and 3 more layers gave no value. The 10 chances that a precursor reacts at a collision were 4.2 decades off, too high in 8, which misses, and is no better than guessing one value for all (rev-vdW-DF2 was 4.0 decades off, too high in 8, and misses). About half of those references are our estimates from the dose that saturates a face, whereas the calculation is for its best site. The 12 chances that H₂ or CH₄ reacts at a collision with a metal were 1.6 decades off, too high in 12, which passes (rev-vdW-DF2 was 1.0 decades off, too high in 10, and passes). The 43 full layers' densities were 27% off, which misses. On metals the outcome was right for 42 of 43 molecules that react on heating, and 18 of 27 that leave whole, which misses. Another 5 of its slowest cases hadn't ended. No rate was checked for a precursor of Mo, Ru or Hf, on a native oxide, or for any precursor on a layer. The SiO₂ slab isn't in its lowest form. The values here count from the slab as it was prepared, unless they say otherwise.", "definitions": "Energies are electronic ones, in eV, with no zero-point term. A binding energy, a top and a reaction energy count from the surface and the molecule apart, and are negative where they lie lower. A reaction's top is its highest saddle, or what stands in for one, and its products may lie higher still. Its barrier is that top above the whole molecule's bound state, as it's given. No barrier was searched between that state and the gas or a path's start, so the desorption barrier is taken as the binding's size. A reaction's values are those of the site where its path was followed, and its product may lie lower at another. A table of the fastest reaction's rates takes each method's own fastest at each temperature. But on a layer each reaction's way in from the gas was followed too, and gives the top where it's the harder step. A layer's loss counts from the intact layer, with any co-reactant apart. It's that of one of the better-held molecules, so a weaker one may go sooner, and the last ones later. A method that has no value for it is given r²SCAN+rVV10's in the fates. Those and the uptakes are a freshly dosed layer's, before any co-reactant. A star marks what is bound to the surface, and ·H a molecule or ligand that has taken up a hydrogen.", "rates": {"about": "Rates are by transition-state theory, from each named method's energies on r²SCAN+rVV10's structures, with a value for each temperature. The spread is the range of the methods' logarithms. rev-vdW-DF2 and optB88-vdW are close kin, so their agreement shows little. Gases are ideal, with their translation, rigid rotation, symmetry number and spin. Calculated vibrations are r²SCAN+rVV10's harmonic ones, of the whole molecule and of the surface's light atoms that it engages. A small imaginary one counts as real, and any under 50 cm⁻¹ is raised to that. Vibrations from the clean face are r²SCAN+rVV10's harmonic ones for the same sort of state without the inhibitor, so they leave out any entropy that crowding takes. Estimated vibrations come from a rule of ours, which turns a gas's rigid motions into soft vibrations and is fitted to calculated ones, so their prefactors are only typical ones. On 919 calculated states, most of them outside that fit, it misses the free energy's thermal part by 12% on average (about 13-fold in a rate at 280 °C), and by far more with bulky ligands, so it's shifted to match a like calculated state where there is one. Every site is taken to cover 0.2 nm², to match the calculated one, to ignore its neighbours and to trap each molecule that strikes it while it's empty. Desorption follows from that by detailed balance. “At once” marks a constant over kT/h, about 10¹³ s⁻¹, where this theory fails and no spread is given. A reaction's rate is how fast an unreacted site is converted for good, if that were its only reaction. A product can fall back until its by-product leaves, or until a further step uses it up, which is assumed to take a second. Only the time that a site spends unreacted is counted, so a rate can exceed that step's. A layer's group that leaves as a molecule counts as lost only once it's in the gas. An H atom that splits off an arriving molecule on a metal is assumed not to return. The rate includes the wait for a molecule, so it can't exceed the collisions, and methods that all reach that limit may still differ on the barrier. Tunnelling, other conformers and a weakly bound molecule's free gliding are left out, so the spread isn't the whole error. These are single steps on an ideal face, and not rates of growth.", "celsius": [150, 250, 350], "pressures_Pa": {"precursor": 10, "inhibitor": 100, "co-reactant": 100}}, "surfaces": {"Cu(111)": {"is": "bare Cu(111)", "work_function_eV": {"r²SCAN+rVV10": 4.93}}, "SiO₂": {"is": "amorphous SiO₂ with 4.1 OH per nm²", "note": "This is one patch of 1.5 nm² of one glass, whose sites differ from each other and from other patches'. It has strained small rings, and hollows about 5 Å deep.", "slab's_band_edges_from_the_vacuum_eV": {"r²SCAN+rVV10": {"highest_filled": -8.15, "lowest_empty": -1.93}, "HSE06-D3(BJ)": {"highest_filled": -9.09, "lowest_empty": -1.75}}}}, "precursor_on_the_clean_surfaces": {"Cu(111)": {"cell": "0.88 nm², 64 atoms before the gas, 4×4 k-points and 510 eV", "whole_molecule": {"held_by": "4 bonds between its Hf and the face's Cu and 3 bonds between its Cl and the face's Cu", "shortest_distances_Å": {"its Hf to the face's Cu": 2.51, "its Cl to the face's Cu": 2.43}, "its_most_stretched_bond": "Hf–Cl, by 8%", "bader_charge_of_the_bound_molecule_e": -0.3, "binding_energy_eV": {"r²SCAN+rVV10": -1.24, "rev-vdW-DF2": -0.72, "optB88-vdW": -0.78, "spread": "0.52 eV (42%)"}, "vibrations": "calculated", "desorption": {"log10_prefactor_per_second_at_250_C": 16.5, "log10_rate_constant_per_second": {"r²SCAN+rVV10": [3.0, 5.6, 7.4], "rev-vdW-DF2": [9.2, 10.6, 11.6], "optB88-vdW": [8.5, 10.1, 11.1], "spread": [6.2, 5.0, 4.2]}}}, "fastest_reaction_by_r²SCAN+rVV10_at_250_C": {"equation": "HfCl₄ → HfCl₃* + Cl*", "doubts": ["Some of these results are doubtful; see the notes after them."], "sort": "scission of its Hf–Cl bond", "lengths_at_its_top_Å": {"Hf–Cl, parting": 2.95}, "bader_charge_of_the_gas's_atoms_at_its_end_e": -0.21, "reaction_energy_eV": {"r²SCAN+rVV10": -1.19, "rev-vdW-DF2": -0.71, "optB88-vdW": -0.77, "spread": "0.48 eV (40%)"}, "vibrations": "calculated", "log10_prefactor_per_second_at_250_C": 12.8, "notes_on_the_results": {"doubts": ["By r²SCAN+rVV10 at 250 °C its product mostly falls back, so its rate rests on the assumed further step, and would be higher if that is quicker, as when its parts move apart on the metal or one of them desorbs."]}}}, "SiO₂": {"cell": "1.45 nm², 101 atoms before the gas, 1×1 k-points and 540 eV", "whole_molecule": {"held_by": "2 bonds between its Hf and the face's O and 2 hydrogen bonds between its Cl and the face's H", "shortest_distances_Å": {"its Hf to the face's O": 2.32, "its Cl to the face's H": 2.36}, "its_most_stretched_bond": "Hf–Cl, by 6%", "bader_charge_of_the_bound_molecule_e": -0.04, "binding_energy_eV": {"r²SCAN+rVV10": -1.32, "rev-vdW-DF2": -1.03, "optB88-vdW": -1.28, "HSE06-D3(BJ)": -1.36, "ωB97M-V": -1.44, "spread": "0.41 eV (31%)"}, "vibrations": "calculated", "desorption": {"log10_prefactor_per_second_at_250_C": 17.4, "log10_rate_constant_per_second": {"r²SCAN+rVV10": [3.0, 5.7, 7.6], "rev-vdW-DF2": [6.4, 8.5, 9.9], "optB88-vdW": [3.5, 6.2, 8.0], "HSE06-D3(BJ)": [2.5, 5.4, 7.3], "ωB97M-V": [1.6, 4.6, 6.7], "spread": [4.8, 3.9, 3.2]}}}, "fastest_reaction_by_r²SCAN+rVV10_at_250_C": {"equation": "O–H* + HfCl₄ → O–HfCl₃* + HCl", "sort": "exchange of its Cl with the face's O–H", "lengths_at_its_top_Å": {"O–H, parting": 1.39, "H–Cl, forming": 1.43, "Hf–O, forming": 2.1}, "reaction_energy_with_the_by_product_in_the_gas_eV": {"r²SCAN+rVV10": -0.56, "rev-vdW-DF2": -0.43, "optB88-vdW": -0.59, "HSE06-D3(BJ)": -0.66, "ωB97M-V": -0.67, "spread": "0.24 eV (43%)"}, "desorption_barrier_of_the_by_product_eV": {"r²SCAN+rVV10": 0.5, "rev-vdW-DF2": 0.4, "optB88-vdW": 0.49, "HSE06-D3(BJ)": 0.43, "ωB97M-V": 0.49, "spread": "0.10 eV (20%)"}, "vibrations": "calculated", "log10_prefactor_per_second_at_250_C": 12.5}}}, "inhibitor_on_the_clean_surfaces": {"Cu(111)": {"cell": "0.88 nm², 64 atoms before the gas, 4×4 k-points and 510 eV", "whole_molecule": {"held_by": "1 bond between its S and the face's Cu", "shortest_distances_Å": {"its S to the face's Cu": 2.34}, "bader_charge_of_the_bound_molecule_e": 0.08, "binding_energy_eV": {"r²SCAN+rVV10": -0.93, "rev-vdW-DF2": -0.74, "optB88-vdW": -0.78, "spread": "0.19 eV (20%)"}, "vibrations": "calculated", "desorption": {"log10_prefactor_per_second_at_250_C": 16.3, "log10_rate_constant_per_second": {"r²SCAN+rVV10": [6.3, 8.3, 9.5], "rev-vdW-DF2": [8.6, 10.1, 11.1], "optB88-vdW": [8.1, 9.7, 10.7], "spread": [2.3, 1.8, 1.6]}}}, "fastest_reaction_by_r²SCAN+rVV10_at_250_C": {"equation": "EtSH → SEt* + H*, by S–H scission", "doubts": ["Some of these results are doubtful; see the notes after them."], "sort": "scission of its S–H bond", "lengths_at_its_top_Å": {"S–H, parting": 1.68}, "bader_charge_of_the_gas's_atoms_at_its_end_e": -0.66, "vibrations": "calculated", "log10_prefactor_per_second_at_250_C": 13.0, "notes_on_the_results": {"doubts": ["By r²SCAN+rVV10 at 250 °C its H could return within a second, so its rate holds only if that H is carried off.", "Its reaction energy is that of a lower form of the product, to which no way was calculated."]}}, "other_reactions": [{"equation": "EtSH → SH* + C₂H₅*", "notes_on_the_results": {"doubts": ["At 250 °C its product mostly falls back."]}}]}, "SiO₂": {"cell": "1.45 nm², 101 atoms before the gas, 1×1 k-points and 540 eV", "whole_molecule": {"held_by": "2 hydrogen bonds between its S and the face's H", "shortest_distances_Å": {"its S to the face's H": 2.38}, "bader_charge_of_the_bound_molecule_e": 0.08, "binding_energy_eV": {"r²SCAN+rVV10": -0.8, "rev-vdW-DF2": -0.8, "optB88-vdW": -0.97, "HSE06-D3(BJ)": -0.91, "ωB97M-V": -0.79, "spread": "0.18 eV (22%)"}, "vibrations": "calculated", "desorption": {"log10_prefactor_per_second_at_250_C": 16.1, "log10_rate_constant_per_second": {"r²SCAN+rVV10": [7.9, 9.5, 10.5], "rev-vdW-DF2": [8.0, 9.5, 10.6], "optB88-vdW": [5.9, 7.9, 9.2], "HSE06-D3(BJ)": [6.6, 8.5, 9.7], "ωB97M-V": [8.0, 9.6, 10.6], "spread": [2.1, 1.7, 1.4]}}}, "fastest_reaction_by_r²SCAN+rVV10_at_250_C": {"equation": "OH* + EtSH → SEt* + H₂O", "sort": "condensation of its S–H with the face's O–H group", "lengths_at_its_top_Å": {"S–H, parting": 2.23, "Si–O, parting": 1.98, "H–O, forming": 0.97, "Si–S, forming": 2.25}, "reaction_energy_with_the_by_product_in_the_gas_eV": {"r²SCAN+rVV10": 0.5, "rev-vdW-DF2": 0.47, "optB88-vdW": 0.36, "HSE06-D3(BJ)": 0.39, "ωB97M-V": 0.46, "spread": "0.14 eV (28%)"}, "desorption_barrier_of_the_by_product_eV": {"r²SCAN+rVV10": 0.2, "rev-vdW-DF2": 0.06, "optB88-vdW": 0.13, "HSE06-D3(BJ)": 0.06, "ωB97M-V": 0.17, "spread": "0.14 eV (70%)"}, "vibrations": "calculated", "log10_prefactor_per_second_at_250_C": 11.4}, "other_reactions": [{"equation": "EtSH → SEt* + H*, by S–H scission, opening one of the face's Si–O bonds", "notes_on_the_results": {"doubts": ["At 250 °C its product mostly falls back.", "A path with a saddle 0.22 eV lower was passed over, for its poorer product or its other stages."]}}]}}, "inhibitor_layers": {"Cu(111)": {"form": "a layer of C₂H₅S from EtSH, held by S–Cu bonds (EtSH → C₂H₅S* + ½ H₂)", "molecules_in_the_cell": 9, "molecules_per_nm2": 6.1, "height_Å": 5.3, "bonds_to_the_face": {"S–Cu": {"for_each_molecule": 3.0, "mean_Å": 2.32}}, "share_of_the_face_hidden_from_above": 0.97, "widest_opening_from_above_Å": 0.5, "widest_opening_with_one_missing_Å": 2.8, "energy_of_adding_the_first_eV": {"r²SCAN+rVV10": -1.36, "rev-vdW-DF2": -1.1, "optB88-vdW": -1.13, "spread": "0.26 eV (19%)"}, "loss_by_heat": {"equation": "C₂H₅S* → C₂H₅* + S*", "doubts": ["Some of these results are doubtful; see the notes after them."], "reaction_energy_eV": {"r²SCAN+rVV10": 0.7, "rev-vdW-DF2": 0.58, "optB88-vdW": 0.44, "spread": "0.26 eV (37%)"}, "vibrations": "calculated and estimated", "notes_on_the_results": {"doubts": ["By r²SCAN+rVV10 at 250 °C its product mostly falls back, so its rate of crossing is an upper limit on its decomposing by this path.", "A stretch of its way has no located saddle, and a higher one may lie there.", "In C₂H₅S* → C₂H₅* + S* nothing was followed to the gas. Its products lie where the path ended, which may be far above their lowest places. So the molecule may decompose nearly as fast as it crosses that top.", "At the top of C₂H₅S* → C₂H₅* + S* one of the face's Cu atoms is pulled 2.0 Å out of it. The top's energy includes that, so it isn't the reaction's on a flat face."]}}, "loss_by_H₂O": {"equation": "C₂H₅S* + H₂O → EtSH + OH*", "doubts": ["Some of these results are doubtful; see the notes after them."], "note": "In r²SCAN+rVV10 its top is crossed far faster than this, and the rate is set by the escape of what leaves.", "reaction_energy_with_the_by_product_adsorbed_eV": {"r²SCAN+rVV10": 0.83, "rev-vdW-DF2": 0.9, "optB88-vdW": 0.8, "spread": "0.10 eV (12%)"}, "reaction_energy_with_the_by_product_in_the_gas_eV": {"r²SCAN+rVV10": 1.77, "rev-vdW-DF2": 1.71, "optB88-vdW": 1.71, "spread": "0.06 eV (3%)"}, "the_same_with_the_product_settled_to_a_lower_form_which_the_rates_do_not_use_eV": {"r²SCAN+rVV10": 1.26, "rev-vdW-DF2": 1.24, "optB88-vdW": 1.24, "spread": "0.02 eV (2%)"}, "vibrations": "calculated", "notes_on_the_results": {"doubts": ["Another proposed path, which might be lower, came to nothing in DFT."]}}}, "SiO₂": {"no_layer": "No layer was built, since by r²SCAN+rVV10 the whole molecule leaves within a second even at 100 °C, and no reaction that was found would leave a lasting product within an hour at 1 kPa and up to 400 °C."}}, "precursor_on_a_full_layer": {"Cu(111)": {"note": "These take the layer as given, though r²SCAN+rVV10 doesn't show it to stay at 250 or 350 °C.", "cell": "1.48 nm², with 180 atoms in the slab and its layer, 2×2 k-points and a cutoff of 510 eV", "whole_molecule": {"held_by": "no bond or hydrogen bond, going by distances", "shortest_distances_Å": {"its Hf to an inhibitor's H": 2.91}, "height_of_its_Hf_above_the_undisturbed_layer's_highest_heavy_atom_Å": 3.7, "bader_charge_of_the_bound_molecule_e": -0.01, "binding_energy_eV": {"r²SCAN+rVV10": -0.32, "rev-vdW-DF2": -0.27, "optB88-vdW": -0.42, "spread": "0.15 eV (47%)"}, "vibrations": "estimated", "desorption": {"log10_rate_constant_per_second": {"r²SCAN+rVV10": ["at once", "at once", "at once"], "rev-vdW-DF2": ["at once", "at once", "at once"], "optB88-vdW": [12.9, "at once", "at once"]}}}}}, "precursor_on_a_layer_with_one_molecule_missing": {"Cu(111)": "Its search failed, or found no lasting reaction though the full layer's did, so no value is given."}, "comparison": {"about": "These are calculated steps on ideal slabs, and no forecast of whether or where a film grows, even where the methods agree. A rule that we built on such steps called 22 of 50 published cases of selective deposition rightly (44%), where always saying “no selectivity” gets 25. What follows comes from the same states as the rates above. The precursor's uptake is how often an empty site gains it for at least a second. Where the bound molecule stays that long, every collision is assumed to count, less any that a calculated saddle before that state turns back. Otherwise it's the collisions times the chance of its likeliest reaction that leaves its central atom there. It has a range where a product can fall back or carry that atom off, or where the whole molecule, if it ignored its neighbours, would fill most sites but leaves within a second, as the further step that uses that state up takes a second or no time. Where r²SCAN+rVV10 has a by-product leave within that second, its calculated exit is the further step, and gives no range. By our own criterion the inhibitor stays where a lone molecule takes the layer's form within 100 s at 100 Pa, and then can't return to the gas within a second. A form that loses an H to a metal, or an acidic one to a bare metallic nitride's N or a metal's adsorbed O (whose hop to the metal is assumed), stays instead unless it's over 0.2 eV uphill in free energy, with that H adsorbed or gone as H₂ at 0.1 Pa, and always where we lack the H's energy. The layer is then taken to be complete, unless heat removes one of its molecules, or takes one over the top of a scission on a metal (other than a β hydrogen's), within a second, which may only thin it, and the precursor then has no rate. Nor has it where a form that wouldn't last crosses such a top, or loses one of two fragments other than H, sooner than it returns to the gas. Otherwise, where no form stays the surface is taken to be clean, though a few molecules may still break there, and where only another form does, whose layer wasn't calculated, the precursor has no rate. A layer is full by our own cut-off on what a further molecule gains, and a missing molecule's site is as it was before the inhibitor came. Further bonds, cross-links and reactions of a molecule's leftover ligands are left out, and only a few sorts of loss were searched. A form that has given off a by-product is assumed not to return, though on a hydroxylated oxide it might, by taking a neighbouring OH's proton.", "the_inhibitor's_fate": {"Cu(111)": {"rev-vdW-DF2": ["thins or decomposes", "thins or decomposes", "thins or decomposes"], "optB88-vdW": ["thins or decomposes", "thins or decomposes", "thins or decomposes"]}, "SiO₂": {"r²SCAN+rVV10": ["reacts too slowly to stay", "reacts too slowly to stay", "reacts too slowly to stay"], "rev-vdW-DF2": ["reacts too slowly to stay", "reacts too slowly to stay", "reacts too slowly to stay"], "optB88-vdW": ["reacts too slowly to stay", "reacts too slowly to stay", "reacts too slowly to stay"], "HSE06-D3(BJ)": ["reacts too slowly to stay", "reacts too slowly to stay", "reacts too slowly to stay"], "ωB97M-V": ["reacts too slowly to stay", "reacts too slowly to stay", "reacts too slowly to stay"]}}, "log10_of_the_precursor's_uptake_on_Cu(111)_over_that_on_SiO₂": {"without the inhibitor": {"r²SCAN+rVV10": ["-3.0 to 0.0", "-5.5 to 0.0", "-7.1 to 0.0"], "rev-vdW-DF2": ["-8.7 to 0.1", "-9.8 to 0.4", "-10.1 to 0.9"], "optB88-vdW": ["-8.1 to 0.0", "-9.6 to 0.0", "-10.5 to 0.0"], "spread": [5.7, 4.3, 3.4]}}, "at_250_C": {"without the inhibitor": "By r²SCAN+rVV10, on Cu(111) the precursor is taken up by reacting (HfCl₄ → HfCl₃* + Cl*), at about 10^-1 s⁻¹, or at about 10^4 s⁻¹ if that product, which can fall back, is used up at once. On SiO₂ the precursor is taken up by reacting (O–H* + HfCl₄ → O–HfCl₃* + HCl), at about 10^4 s⁻¹. Its calculated uptake is left undecided between the two by all 3 methods."}}, "run_times": {"about": "Measured hours of all the calculations that this pair draws on, most of which other records share. A card is a GPU.", "programs": ["dft", "dft", "PET-MAD-S 1.6.0", "dft-python", "simple-dftd3 1.7"], "r²SCAN+rVV10": {"core_hours": 1687.77}, "rev-vdW-DF2": {"core_hours": 168.53}, "optB88-vdW": {"core_hours": 166.37}, "HSE06-D3(BJ)": {"core_hours": 0.16, "card_hours": 0.06}, "ωB97M-V": {"core_hours": 0.39, "card_hours": 0.12}, "searches, and other runs": {"core_hours": 624.07, "card_hours": 0.2}}}